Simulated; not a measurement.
{"formula": "C16H14Cu2I2N4S2", "space_group": "P2_1/c", "property": "Bader charges", "method": {"name": "r²SCAN+rVV10, with Bader's analysis of the density", "program": "our DFT code", "known_error": "In our tests on over 100 crystals, our DFT code's and VASP's mean charges of an element differed by 0.01 e in the median, and by about 0.3 e at most, in perchlorates, where our DFT code's match a calculation with all the electrons."}, "notes": ["Sites are numbered by element in the order of the structure's list, and are given only where an element's atoms differ by 0.05 e or more.", "A Bader charge is not an oxidation state: in a salt it's usually smaller, and in an alloy it also counts how the atoms share the space.", "Our own script averages the atoms' charges, and gives any maximum of the density on a bond between two like atoms of a non-metal or metalloid to those atoms.", "The values leave out spin–orbit coupling.", "The remaining notes are on the crystal's structure and ground state.", "r²SCAN binds monovalent Cu in halides too weakly against divalent Cu and the metal, by 0.3 to 0.5 eV for each Cu atom in our tests against measurement. So it makes the real CuCl, CuBr and CuI unstable, and halides with less Cu too stable.", "r²SCAN+rVV10 puts Cu's and Ag's filled d levels too high, so such a compound's gap is typically 0.6 to 1.1 eV too narrow, and can close."], "structure": {"cell": {"a": 4.3, "b": 16.997, "c": 12.667, "beta": 93.12}, "sites": [["Cu", "4e", 0.2017, 0.0974, 0.4629], ["C", "4e", 0.089, 0.0221, 0.1027], ["C", "4e", 0.1124, 0.7487, 0.2578], ["C", "4e", 0.1209, 0.6312, 0.8515], ["C", "4e", 0.1231, 0.0387, 0.9157], ["C", "4e", 0.1413, 0.239, 0.5909], ["C", "4e", 0.2189, 0.6744, 0.7672], ["C", "4e", 0.2146, 0.0617, 0.0184], ["C", "4e", 0.4553, 0.1243, 0.0389], ["N", "4e", 0.0665, 0.1621, 0.578], ["N", "4e", 0.0639, 0.2159, 0.1706], ["H", "4e", 0.1717, 0.7115, 0.1922], ["H", "4e", 0.1549, 0.0402, 0.1829], ["H", "4e", 0.1889, 0.5704, 0.8641], ["H", "4e", 0.2213, 0.0677, 0.8489], ["H", "4e", 0.3681, 0.6486, 0.7105], ["H", "4e", 0.3359, 0.6108, 0.5029], ["H", "4e", 0.5222, 0.1293, 0.1228], ["S", "4e", 0.3595, 0.223, 0.9903], ["I", "4e", 0.335, 0.5538, 0.1326]], "relaxed_in": "r²SCAN+rVV10", "starting_structure": "a measured one from the Crystallography Open Database"}, "values": {"mean_charges_e": {"Cu": 0.49, "C": 0.24, "N": -1.29, "H": 0.08, "S": 0.11, "I": -0.46}, "charges_of_unlike_sites_e": {"C1": -0.04, "C2": 0.56, "C3": 0.51, "C4": -0.06, "C5": 1.01, "C6": -0.01, "C7": -0.01, "C8": -0.09, "H1": 0.1, "H2": 0.07, "H3": 0.11, "H4": 0.04, "H5": 0.07, "H6": 0.08, "H7": 0.1}, "mean_basin_volumes_Å3": {"Cu": 16.6, "C": 9.5, "N": 14.3, "H": 6.0, "S": 25.7, "I": 42.3}}, "ground_state": {"method": "r²SCAN+rVV10", "program": "our DFT code", "energy_above_hull_meV_per_atom": 251, "magnetic_order": "none"}, "run_times": {"this_property": ["Our DFT code, r²SCAN+rVV10 single point with Bader charges (80 atoms, 56 k-points): 57 s on 16 vCPUs (AMD EPYC)."]}}